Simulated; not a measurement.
{"step": "cyclo[CCHCHCHCH]* + O* → cyclo[CCCHCHCH]* + OH*", "face": "Ir(100)", "about": "Part of a network of reactions for the thermal atomic layer deposition of Ir on itself. The slab was cut from the crystal at rev-vdW-DF2's lattice (a = 3.859 Å), and is 7.7 Å thick, with its lowest 60% of atoms held. In rev-vdW-DF2 its surface energy is 22% above that of the lowest face that was tried, (111). In rev-vdW-DF2's tests of this slab with Cl, CO and an adatom, a finer k-mesh than the energies' moved an energy of adsorption by up to 0.009 eV (0.5%), a wider cell (where the site was the same) by 0.02 eV (0.9%), and more held layers by 0.06 eV (3.3%), where the percentages are of those energies' mean size. This face is as it was cut. A real clean Ir(100) takes on a denser, nearly hexagonal top layer, which many adsorbates undo, and which wasn't calculated.", "method": "Plane-wave PAW DFT in our DFT code. rev-vdW-DF2 made the structures and vibrations, from starts that learned potentials proposed, and r²SCAN+rVV10, optB88-vdW and RPBE are single points on those structures. optB88-vdW is close kin to rev-vdW-DF2, so their agreement shows little, and RPBE has no dispersion, so it binds large fragments too weakly. A star marks what is adsorbed. Each fragment is alone in its cell on a clean face, where a film that grows is crowded and rough. Energies are electronic, with no zero-point energy unless they say so. The slab is Ir80, with its lowest 48 atoms held, in a cell of 1.19 nm² by 25 Å, with a dipole correction. Its k-mesh is 2×2 shifted for structures and 3×3 shifted for energies, which are extrapolated from a Gaussian smearing of 0.2 eV. Each energy had a search for lower electronic states. rev-vdW-DF2's also tested for a magnet, and the other methods have spin only where it found one. Wavenumbers are with the slab held still, so by the reduced mass the stretch of a bond to one of its atoms is too low, by up to about half where that atom is much the lighter. Reactants and products are each at their lowest found, and apart, from runs that aren't among those timed here. Atoms count as bonded within 1.22 times the sum of their covalent radii plus 0.1 Å, and hollows of different stacking aren't told apart.", "search": "The learned potential PET-MAD began 18 scans and 40 guesses with the bonds half made, and refined the lowest, which it also tried at 24 other places. Another learned potential climbed from 32 copies of the lowest tops. DFT tried 4 of the lowest paths, and a lower one may exist. Moves between sites and conformers are taken to be faster than the step. One calculator jumped between all these structures, which is the likely cause of any warning on its trajectory's energy.", "known_errors": ["Against 15 barriers of small molecules on Ru, Rh, Ir and NiAl, derived from measurements (three are those of functionals that match molecular beams, one of them RPBE), the mean absolute error was 0.41 eV (46% of the mean size) in rev-vdW-DF2, 0.50 (55%) in r²SCAN+rVV10, 0.35 (39%) in optB88-vdW and 0.16 (18%) in RPBE. On average rev-vdW-DF2 put the 7 from the gas 0.56 eV (77%) too low, the 5 splittings on the surface 0.29 eV (31%) too low and the 3 recombinations 0.28 eV (22%) too high. In rev-vdW-DF2, 29 differences between them of over 0.2 eV (0.87 on average) were 58% off, and 86% had the right sign. So rev-vdW-DF2 missed our pass mark (0.2 eV and 25%, with differences under 50% off and 85% right in sign). RPBE met it. Trends between faces are barely tested. No measured case had a halogen, a precursor or a large ligand, or was on Mo or a silicide.", "A random 162 steps were searched again on PET-MAD alone, about three times as hard and from another seed. In rev-vdW-DF2 its top was over 0.1 eV lower (about 14% of a typical barrier) in 24, and that much higher in 11. Only 10 of the lower ones were converged saddles that lead to the products, and those were at most 0.5 eV lower.", "As a test of the program alone, VASP made r²SCAN+rVV10 single points on the same structures for 1099 steps of smaller fragments without spin. Its barriers differed from our DFT code's by a mean 0.004 eV (0.6% of their mean size), and by at most 0.03."], "outcome": "The top is a saddle that was converged on DFT's forces, with a negative curvature along its mode. DFT relaxations from its two sides gave the structures before and after it. Those could stop at 0.05 eV/Å, so either may be a shelf and no true minimum.", "top_above_the_reactants_eV": {"rev-vdW-DF2": 1.04, "r²SCAN+rVV10": 1.05, "optB88-vdW": 1.1, "RPBE": 1.12, "range": "0.08 eV, 7% of their mean size (0.06 eV without RPBE)"}, "reaction_energy_eV": {"rev-vdW-DF2": -0.11, "r²SCAN+rVV10": -0.19, "optB88-vdW": -0.07, "RPBE": -0.15, "range": "0.12 eV, 92% of their mean size (0.12 eV without RPBE)", "signs": "agree"}, "rates": {"about": "By transition-state theory, at kT/h over the highest in free energy of the top and the two sides, with no tunnelling, diffusion or count of equivalent paths. Where two fragments meet, a constant is per site, and is to be multiplied by both coverages. The adsorbate's atoms vibrate harmonically on a rigid slab, with imaginary modes and those under 50 cm⁻¹ raised to that, which understates the entropy of what is loosely bound.", "°C": [200, 300, 400], "forward": {"rev-vdW-DF2_zero_point_change_to_the_top_eV": -0.13, "rev-vdW-DF2_prefactor_over_the_top_at_300_°C_per_s": "3.5e+12", "log10_rate_constant_per_s": {"rev-vdW-DF2": [2.9, 4.6, 5.8], "r²SCAN+rVV10": [2.8, 4.5, 5.7], "optB88-vdW": [2.3, 4.1, 5.4], "RPBE": [2.0, 3.9, 5.2], "range": [0.9, 0.7, 0.6], "range_without_RPBE": [0.6, 0.5, 0.4]}}, "backward": {"rev-vdW-DF2_zero_point_change_to_the_top_eV": -0.15, "rev-vdW-DF2_prefactor_over_the_top_at_300_°C_per_s": "3.1e+12", "log10_rate_constant_per_s": {"rev-vdW-DF2": [1.9, 3.8, 5.1], "r²SCAN+rVV10": [0.9, 2.9, 4.3], "optB88-vdW": [1.6, 3.5, 4.9], "RPBE": [0.5, 2.6, 4.1], "range": [1.4, 1.2, 1.0], "range_without_RPBE": [1.0, 0.9, 0.8]}}}, "in_rev-vdW-DF2": {"apart": {"cyclo[CCHCHCHCH]*": "C to 1 Ir (×5)", "O*": "O to 2 Ir", "cyclo[CCCHCHCH]*": "C to 2 Ir (×2); C to 1 Ir (×2)", "OH*": "O to 2 Ir"}, "along_the_path": {"before": {"eV_against_the_top_on_the_structures_mesh": -1.03, "parting_C2–H3_Å": 1.09, "forming_H3–O10_Å": 2.32, "bonded": "C to 2 Ir; C to 1 Ir (×4); O to 2 Ir"}, "top": {"eV_against_the_top_on_the_structures_mesh": 0.0, "parting_C2–H3_Å": 1.51, "forming_H3–O10_Å": 1.14, "bonded": "C to 1 Ir (×5); O to 2 Ir"}, "after": {"eV_against_the_top_on_the_structures_mesh": -1.11, "parting_C2–H3_Å": 3.2, "forming_H3–O10_Å": 0.98, "bonded": "C to 2 Ir (×2); C to 1 Ir (×2); O to 2 Ir"}}, "at_the_top": {"bonds_to_the_slab_Å": {"C1–Ir(s)": [1.94], "C2–Ir(s)": [2.11], "C4–Ir(s)": [2.34], "C6–Ir(s)": [2.17], "C8–Ir(s)": [2.17], "O10–Ir(s)": [2.04, 2.06]}, "own_bonds_Å": {"C1–C2": 1.43, "C2–C4": 1.44, "C4–C6": 1.48, "C1–C8": 1.48, "C6–C8": 1.51, "H3–O10": 1.14}, "bader_charge_e": -0.89, "bader_charges_e": {"C1": -0.17, "C2": -0.27, "C4": -0.07, "C6": -0.1, "C8": -0.11, "O10": -0.89}, "work_function_eV": {"clean": 5.81, "with_it": 5.25}, "d_band_centre_of_the_bonded_atoms_when_clean_eV": -2.02, "largest_move_of_a_slab_atom_Å": 0.17, "wavenumbers_cm-1": "857i 119 201 208 318 348 400 464 483 500 589 613 756 792 807 833 888 903 962 1006 1064 1127 1169 1210 1239 1281 1313 3007 3045 3100", "structure_Å": "C1 0.00 0.00 1.70; C2 -1.21 0.67 2.02; H3 -0.94 2.15 1.95; C4 -2.19 -0.37 2.23; H5 -3.20 -0.23 2.62; C6 -1.55 -1.70 2.13; H7 -1.91 -2.52 2.76; C8 -0.07 -1.45 1.97; H9 0.62 -1.91 2.70; O10 -0.70 3.19 1.54; Ir(s) 0.86 0.59 0.06; Ir(s) -2.12 0.62 0.11; Ir(s) -2.04 -2.14 0.06; Ir(s) 0.69 -2.12 0.05; Ir(s) 0.76 3.34 0.10; Ir(s) -2.09 3.38 0.07"}}, "run_times": ["a search for a fragment's poses with the learned potential PET-MAD (89 atoms): 932 s on 16 vCPUs (Intel Xeon).", "a search for a step's saddles with the learned potential PET-MAD (90 atoms): 1,944 s on 16 vCPUs (AMD EPYC).", "rev-vdW-DF2 search for a saddle and its ends in our DFT code, with the learned potential PET-MAD choosing the steps, 2 runs (90 atoms): 768 to 1,573 s each on 16 vCPUs (AMD EPYC).", "rev-vdW-DF2 relaxation of a slab in our DFT code (80 atoms): 58 s on 16 vCPUs (Intel Xeon).", "rev-vdW-DF2 single point on a slab in our DFT code, with a search for lower electronic states, 3 runs (80 to 90 atoms): 29 to 641 s each on 16 vCPUs (AMD EPYC).", "r²SCAN+rVV10 single point on a slab in our DFT code, with a search for lower electronic states, 2 runs (80 to 90 atoms): 193 to 252 s each on 16 vCPUs (AMD EPYC).", "optB88-vdW single point on a slab in our DFT code, with a search for lower electronic states, 2 runs (80 to 90 atoms): 49 to 135 s each on 16 vCPUs (AMD EPYC, Intel Xeon).", "RPBE single point on a slab in our DFT code, with a search for lower electronic states, 2 runs (80 to 90 atoms): 56 to 60 s each on 16 vCPUs (AMD EPYC).", "searches for saddles and their ends with a learned potential, and not DFT (90 atoms): 17 s on one shared H100.", "rev-vdW-DF2 force constants of an adsorbate by finite differences in our DFT code, 2 runs (90 atoms): 808 to 1,147 s each on 16 vCPUs (Intel Xeon)."]}